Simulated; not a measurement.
{"material": "Pm-3m ScAl₃(111) on P2₁/c MoO₂(010)", "family": "joints between two conductors", "design": {"substrate": "MoO2", "film": "ScAl3", "fit": 1}, "method": "One abrupt interface between two stoichiometric slabs in vacuum, at 0 K, with the film strained to the substrate. Indices are on the axes of each space group's standard setting. Each crystal was relaxed beforehand in r²SCAN+rVV10 in VASP. The learned potential PET-MAD ranked its faces and endings, and with D3 chose the arrangement, and but for magnetic metals and some other magnets set the film's thinning and inner displacements and each slab's far face, which DFT holds as they are. r²SCAN+rVV10 in our DFT code (PAW, 480 eV, dipole correction) relaxed up to 6 Å on each side of the interface, and the same atoms of each slab alone, for up to three pairs of endings. The values are those of the pair with the highest work of separation less the cost of its two cuts, which is the potential's less what the bare slabs gain in DFT.", "check_against_measurements": {"summary": "The works were compared with published values for 30 pairs. The 6 pairs of solid elements, whose values rest on estimated surface energies, were 0.27 J/m² off (root mean square), but the 24 of a metal on a carbide, nitride or boride, mostly measured as liquid drops and then raised by 28% (the median by which the solid metals' calculated surface energies exceed their liquids' measured surface tensions), were 1.3 J/m² too high on average, and their differences hardly beat predicting none (1.15 against 1.26 J/m²). The work functions of 41 faces, nearly all of elements, were 0.31 eV off, and 0.11 eV too low on average. Works between other compounds, and the distance, are unchecked. About a fifth of the library was added after this comparison: most of its magnets, ordered alloys and semimetals, every crystal of over 24 atoms, and those with Pr, Nd or a noble gas.", "properties": {"work of separation": {"bar": "missed, with an error in a change of 1.18 J/m², against a bar of 0.45 and 1.44 for predicting no change", "least_change_taken_as_resolved": "1.45 J/m²"}, "contact potential": {"bar": "missed, with an error in a change of 0.41 eV, against a bar of 0.30 and 0.82 for predicting no change", "least_change_taken_as_resolved": "0.45 eV"}}}, "warnings": ["MoO₂ is taken to have no magnetic order, and so has no spin here, whether or not r²SCAN would give it a moment.", "Nothing tests how far the two crystals would react in time, or whether this interface could be grown. Other faces, endings or oxygen contents can give very different values."], "substrate": {"formula": "MoO2", "space_group": "P2_1/c", "lattice_lengths_A": [5.534, 4.865, 5.636], "face": "(010)", "cells_in_the_ending": 1, "outer_planes_before_relaxing": "O₂, Mo₂ at 1.1 Å, O₂ at 2.1 Å, O₂ at 2.5 Å", "on_the_relaxed_bare_face": "each element's outermost atom lies at a depth of 0.0 Å for O and 1.3 Å for Mo", "bare_work_function_eV": 6.12}, "film": {"formula": "ScAl3", "space_group": "Pm-3m", "lattice_lengths_A": [4.079, 4.079, 4.079], "face": "(111)", "cells_in_the_ending": 1, "outer_planes_before_relaxing": "ScAl₃, ScAl₃ at 2.4 Å", "on_the_relaxed_bare_face": "each element's outermost atom lies at a depth of 0.0 Å for Al and 0.2 Å for Sc", "note": "The lattice lengths are the unstrained crystal's, and the bare levels the strained film's.", "bare_work_function_eV": 4.43}, "fit": "1 cell of ScAl₃(111) on 1 of MoO₂(010), with [1-10] along [100], in 27.0 Å² and 50 atoms; the film is strained by −2.2% and −4.3% in the plane and +1.5% along its normal", "values": {"work_of_separation_J_per_m2": 2.65, "shortest_distance_across_A": 1.88, "contact_potential_eV": -1.69}, "standard_errors": {}, "definitions": {"work_of_separation_J_per_m2": "The energy to part the interface into two relaxed slabs, with the film still strained.", "shortest_distance_across_A": "The shortest distance between an atom of the substrate and one of the film.", "contact_potential_eV": "The film's work function less the substrate's, on the bare faces that join."}, "search": ["the learned potential PET-MAD, with D3's dispersion, relaxed 32 placings, and has a work of separation of 2.45 J/m² for this one", "MoO₂ ends, before relaxing and in one cell of its face, in O₂, Mo₂ at 1.1 Å, O₂ at 2.1 Å, O₂ at 2.5 Å", "ScAl₃ ends, before relaxing and in one cell of its face, in ScAl₃, ScAl₃ at 2.4 Å"], "other_endings": [], "bonding": "shortest distance across 1.88 Å (Al–O, the film's atom first); contacts within 1.17 times their covalent radii and 0.7 Å of both atoms' shortest: Al–O 11.1 per nm² at 1.88–1.99 Å, Sc–O 7.4 per nm² at 2.10–2.23 Å, Al–Mo 3.7 per nm² at 2.61 Å", "structure": {"cell_A": [[5.534, 0.0, 0.0], [-2.699, 4.871, 0.0], [0.0, 0.0, 36.0]], "symbols": "O O Mo Mo O O O O Mo Mo O O O O Mo Mo O O O O Mo Mo O O O O Mo Mo O O Sc Al Al Al Sc Al Al Al Sc Al Al Al Sc Al Al Al Sc Al Al Al", "substrate_atoms": 30, "positions_from_the_learned_potential_A": [[0.16, 0.01, 6.55], [-0.85, 2.7, 6.84], [4.91, 1.09, 7.89], [-1.97, 3.77, 7.99], [3.24, 1.94, 8.76], [1.83, 4.24, 8.82], [0.45, 1.83, 9.22], [-0.8, 4.43, 9.29], [2.06, 1.38, 10.31], [0.75, 3.48, 10.37], [3.64, 0.44, 11.25], [2.39, 3.04, 11.36], [0.96, 0.59, 11.67], [-0.49, 2.87, 11.76], [4.86, 1.04, 12.71], [-2.03, 3.83, 12.79], [3.31, 1.98, 13.69], [1.86, 4.27, 13.79], [0.44, 1.83, 14.12], [-0.81, 4.41, 14.22], [2.09, 1.39, 15.12], [0.77, 3.48, 15.2], [3.63, 0.46, 16.12], [2.4, 3.02, 16.22], [0.99, 0.61, 16.6], [-0.45, 2.91, 16.69], [4.87, 1.07, 17.52], [-2.08, 3.79, 17.66], [3.02, 1.73, 18.6], [1.54, 4.24, 18.61], [4.11, 0.86, 29.33], [2.78, 3.31, 29.45], [-0.01, 3.3, 29.45], [1.34, 0.84, 29.44], [1.38, 2.47, 26.94], [2.72, 0.03, 27.0], [5.5, 0.04, 27.0], [4.15, 2.48, 27.01], [-1.36, 4.09, 24.6], [-0.02, 1.66, 24.61], [2.75, 1.66, 24.6], [1.4, 4.1, 24.61], [4.11, 0.84, 22.27], [2.77, 3.27, 22.22], [0.02, 3.28, 22.21], [1.37, 0.86, 22.23], [1.45, 2.49, 19.84], [2.68, 0.01, 19.42], [0.04, 0.09, 19.99], [-1.28, 2.47, 19.91]], "relaxed_positions_A": [[0.16, 0.01, 6.55], [-0.85, 2.7, 6.84], [4.91, 1.09, 7.89], [-1.97, 3.77, 7.99], [3.24, 1.94, 8.76], [1.83, 4.24, 8.82], [0.45, 1.83, 9.22], [-0.8, 4.43, 9.29], [2.06, 1.38, 10.31], [0.75, 3.48, 10.37], [3.64, 0.44, 11.25], [2.39, 3.04, 11.36], [0.96, 0.59, 11.67], [-0.49, 2.87, 11.76], [4.86, 1.04, 12.71], [-2.03, 3.83, 12.79], [3.3, 1.98, 13.68], [1.84, 4.26, 13.78], [0.43, 1.83, 14.13], [-0.81, 4.42, 14.24], [2.09, 1.41, 15.12], [0.76, 3.48, 15.21], [3.62, 0.47, 16.1], [2.45, 3.06, 16.18], [1.02, 0.67, 16.64], [-0.41, 2.9, 16.71], [4.85, 1.05, 17.48], [-2.06, 3.88, 17.66], [3.18, 1.91, 18.48], [1.51, 4.21, 18.64], [4.12, 0.73, 29.37], [2.78, 3.17, 29.48], [-0.0, 3.17, 29.49], [1.35, 0.71, 29.48], [1.39, 2.34, 26.98], [2.73, -0.1, 27.04], [5.51, -0.1, 27.04], [4.15, 2.35, 27.04], [-1.36, 3.96, 24.64], [-0.01, 1.52, 24.65], [2.76, 1.53, 24.64], [1.41, 3.96, 24.64], [4.12, 0.71, 22.28], [2.79, 3.15, 22.22], [0.05, 3.15, 22.21], [1.38, 0.73, 22.25], [1.53, 2.26, 19.72], [2.73, -0.26, 19.73], [-0.01, -0.05, 20.01], [-1.26, 2.32, 19.94]], "largest_force_eV_per_A": 0.059}, "run_times": ["structure search with the learned potential PET-MAD and D3 (50 atoms): 135 s on 16 vCPUs (AMD EPYC).", "r²SCAN+rVV10 relaxation of a slab in our DFT code, 3 runs (20 to 50 atoms): 36 to 146 s each on 16 vCPUs (Intel Xeon).", "r²SCAN+rVV10 single point of a slab in our DFT code, 3 runs (20 to 50 atoms): 20 to 92 s each on 16 vCPUs (AMD EPYC, Intel Xeon)."]}